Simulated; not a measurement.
{"formula": "TaCo3", "space_group": "I4/mmm", "property": "plasma frequency and Fermi velocity", "method": {"name": "r²SCAN", "program": "The DFT code and BoltzTraP2 26.3.1", "known_error": "In our tests on 28 metals, its plasma frequencies missed the measured ones by 13% in the median and were mostly too high, most of all in the magnets Fe and FeSn, at 1.7 and 2.6 times the measured."}, "notes": ["BoltzTraP2 interpolated the bands from 180 irreducible k-points. The sums over the Fermi surface are at 300 K, without spin–orbit coupling. The plasma frequency is Drude's, unscreened. All electrons are taken to have one mean free path λ, which isn't calculated. Correlations that make electrons heavier are left out.", "These are the figures of the magnetic order that is given, and can change much with that order.", "The remaining notes are on the crystal's structure and ground state.", "r²SCAN puts the magnetic metals Cr, Fe and Co too low in energy beside many of their compounds, so one that has been made can seem unstable, most of all where that element is among its competing phases.", "r²SCAN can give a metal moments that are too large, or that the real one lacks, and can choose the wrong order."], "caution": "The crystal's structure or ground state is in some doubt; see the notes after the results.", "values": {"plasma_frequency_eV": 3.26, "rms_fermi_velocity_1e5_m_per_s": 3.4, "resistivity_times_mean_free_path_1e-16_ohm_m2": 18.8, "lowest_plasma_frequency_eV": 2.94, "highest_plasma_frequency_eV": 3.41, "resistivity_times_mean_free_path_along_best_axis_1e-16_ohm_m2": 18.6, "resistivity_times_mean_free_path_along_worst_axis_1e-16_ohm_m2": 18.9, "spin_polarisation_of_current_percent": 17}, "structure": {"cell": {"a": 3.594, "c": 15.012}, "sites": [["Ta", "4e", 0, 0, 0.1182], ["Co", "4c", 0, 0.5, 0], ["Co", "4d", 0, 0.5, 0.25], ["Co", "4e", 0, 0, 0.3783]], "relaxed_in": "r²SCAN", "starting_structure": "a calculated one from the Alexandria database"}, "ground_state": {"method": "r²SCAN", "program": "dft", "energy_above_hull_meV_per_atom": 55, "magnetic_order": "ferromagnetic"}, "notes_on_the_results": {"notes": ["The plasma frequency is 3.41 eV in the ab plane and 2.94 along c, with a root mean square of 3.26.", "The resistivity times λ is 18.9 × 10⁻¹⁶ Ω m² in the ab plane and 18.6 along c, with a harmonic mean of 18.8.", "The mean plasma frequency is 2.49 eV for the majority spin and 2.10 eV for the minority spin, which add in squares. In these sums the two spins have 0.09 and 0.34 states per eV and atom, with root-mean-square velocities of 5.79 and 2.45 × 10⁵ m/s. With one relaxation time, the current's spin polarisation is 17%, in favour of the majority spin.", "The remaining notes are on the crystal's structure and ground state.", "Another structure of this formula, a measured one (COD 1538487) in space group R-3m, lies 34 meV per atom below the crystal."]}, "run_times": {"this_property": ["r²SCAN single point with band energies, 3 runs (8 atoms, 1,024 k-points, spin-polarised): from 17 s (bands at 87 k-points) to 34 s (bands at 320 k-points) on 16 vCPUs (Intel Xeon), summing to 70 s.", "BoltzTraP2, band interpolation and Boltzmann transport, 2 runs (8 atoms, 15 bands): 7 s (87 irreducible k-points) and 7 s (180 irreducible k-points) on 4 vCPUs (AMD EPYC).", "Together these used 20 vCPU-minutes."]}}